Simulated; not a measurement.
{"formula": "Sc11Fe4", "space_group": "Fm-3m", "property": "electric field gradients and quadrupole couplings", "method": {"name": "r²SCAN", "program": "dft", "known_error": "In our tests on 74 crystals, none a known magnet or with a U, 83 quadrupole couplings lay typically 10% from the measured ones, but small ones can be far off, and in four salts with nearly degenerate d orbitals Fe's Mössbauer splittings were mostly 1.6 to 3 times too large."}, "notes": ["The gradients are for atoms at rest. Vzz is the tensor's principal value of largest size. A coupling is the size of eQVzz/h, for the isotope's tabulated quadrupole moment Q (Stone, IAEA, INDC(NDS)-0833, 2021). A site's number counts its element's sites in the structure's order.", "The gradients are those of the magnetic state, whose order, uneven filling of the orbitals or slight distortion can give a site a gradient or an asymmetry that the structure's symmetry forbids. Where it makes a site's atoms differ, the largest is given. An NQR line leaves out the hyperfine field of that order, which would split it.", "The remaining notes are on the crystal's structure and ground state.", "r²SCAN puts the magnetic metals Cr, Fe and Co too low in energy beside many of their compounds, so one that has been made can seem unstable, most of all where that element is among its competing phases.", "r²SCAN can give a metal moments that are too large, or that the real one lacks, and can choose the wrong order."], "structure": {"cell": {"a": 13.388}, "sites": [["Sc", "24e", 0.1944, 0, 0], ["Sc", "32f", 0.1582, 0.1582, 0.1582], ["Sc", "32f", 0.3841, 0.3841, 0.3841], ["Fe", "4a", 0, 0, 0], ["Fe", "4b", 0.5, 0.5, 0.5], ["Fe", "24d", 0, 0.25, 0.25]], "relaxed_in": "r²SCAN", "starting_structure": "a guess, made by putting other elements into another crystal's structure, and relaxing or resizing it with learned potentials"}, "values": {"sites": {"Sc1": {"Vzz_1e21_V_per_m2": -1.87, "asymmetry": 0.0, "Vzz_axis": "along ⟨100⟩ (towards a neighbouring Fe)", "isotope": "45Sc", "quadrupole_coupling_size_MHz": 9.95, "highest_NQR_line_MHz": 2.13}, "Sc2": {"Vzz_1e21_V_per_m2": 1.48, "asymmetry": 0.0, "Vzz_axis": "along ⟨111⟩", "isotope": "45Sc", "quadrupole_coupling_size_MHz": 7.88, "highest_NQR_line_MHz": 1.69}, "Sc3": {"Vzz_1e21_V_per_m2": -0.33, "asymmetry": 0.0, "Vzz_axis": "along ⟨111⟩ (towards a neighbouring Fe)", "isotope": "45Sc", "quadrupole_coupling_size_MHz": 1.77, "highest_NQR_line_MHz": 0.379}, "Fe1": {"Vzz_1e21_V_per_m2": 0.0}, "Fe2": {"Vzz_1e21_V_per_m2": 0.0}, "Fe3": {"Vzz_1e21_V_per_m2": 5.0, "asymmetry": 0.58}}}, "ground_state": {"method": "r²SCAN", "program": "dft", "energy_above_hull_meV_per_atom": 92, "magnetic_order": "ferrimagnetic"}, "notes_on_the_results": {"notes": ["At Fe3, a coarser mesh of k-points may change the gradient by up to a quarter, or by 0.04 × 10²¹ V/m² where it is small."]}, "run_times": {"this_property": ["r²SCAN single point with electric field gradients, 2 runs (30 atoms, spin-polarised): 43 s (5×5×5 k-mesh) and 2.0 min (6×6×6 k-mesh) on 16 vCPUs."]}}